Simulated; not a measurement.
{"formula": "Co3Sn2Se2", "space_group": "R-3m", "property": "Mössbauer parameters", "of": {"nucleus": "119Sn"}, "method": {"name": "r²SCAN", "program": "dft", "known_error": "In our tests its isomer shifts missed 27 measured ones by 0.12 mm/s on average, and its splittings were typically a quarter off, and too large for tin(II)."}, "notes": ["The parameters are for atoms at rest. Velocities are for the γ ray of 23.87 keV. The splitting has the sign of eQVzz, for the excited level's tabulated quadrupole moment Q of −132 mb (Stone, IAEA, INDC(NDS)-0833, 2021). A site's number counts its element's sites in the structure's order.", "The hyperfine field rests on the calculated magnetic order, leaves out its orbital and dipolar parts, and isn't given as a value. At Sb in Pd₂MnSb it was 15% too large (Phys. Rev. C 13, OSTI 7362589).", "The isomer shift is against CaSnO₃ or SnO₂, from the density at the nucleus by a straight line that is fitted to the measured shifts of 27 sites. How well it ranks similar crystals hasn't been tested.", "Spin–orbit coupling is left out, which can move the gradients at and beside Sn. In our tests it moved some heavy elements' by next to nothing, and Bi's in Bi₂Se₃ by over half.", "The gradients are those of the magnetic state, whose order, uneven filling of the orbitals or slight distortion can give a site a gradient or an asymmetry that the structure's symmetry forbids.", "The remaining notes are on the crystal's structure and ground state.", "r²SCAN can give a metal moments that are too large, or that the real one lacks, and can choose the wrong order.", "r²SCAN puts the magnetic metals Cr, Fe and Co too low in energy beside many of their compounds, so this crystal's energy above the hull may be too high."], "values": {"sites": {"Sn1": {"isomer_shift_mm_per_s": 2.1, "quadrupole_splitting_mm_per_s": 2.24, "Vzz_1e21_V_per_m2": -27.1, "asymmetry": 0, "Vzz_axis": "along c", "contact_hyperfine_field_T": null}, "Sn2": {"isomer_shift_mm_per_s": 2.12, "quadrupole_splitting_mm_per_s": -2.99, "Vzz_1e21_V_per_m2": 36.1, "asymmetry": 0, "Vzz_axis": "along c (towards a neighbouring Se)", "contact_hyperfine_field_T": null}}, "mean_isomer_shift_mm_per_s": 2.11}, "structure": {"cell": {"a": 5.424, "c": 13.614}, "sites": [["Co", "9d", 0.5, 0, 0.5], ["Sn", "3a", 0, 0, 0], ["Sn", "3b", 0, 0, 0.5], ["Se", "6c", 0, 0, 0.2861]], "relaxed_in": "r²SCAN", "starting_structure": "a calculated one from the Alexandria database"}, "ground_state": {"method": "r²SCAN", "program": "dft", "energy_above_hull_meV_per_atom": 155, "magnetic_order": "ferromagnetic"}, "notes_on_the_results": {"notes": ["At Sn1 the calculation gives a contact hyperfine field of +4.8 T, counted as positive along the crystal's net spin moment.", "At Sn2 the calculation gives a contact hyperfine field of +38.0 T, counted as positive along the crystal's net spin moment.", "By Löwdin's projections, Sn1's valence shell holds 1.58 s and 2.54 p electrons, of which the p orbital along the axis of Vzz holds 1.08 electrons, and the two across it 0.73 each on average; Sn2's valence shell holds 1.59 s and 2.60 p electrons, of which the p orbital along the axis of Vzz holds 0.59 electrons, and the two across it 1.01 each on average. These counts move charge from anions to cations, so they compare only between sites with like neighbours, and to about 0.03 electron. In our tests such counts followed large changes of a gradient, but not always those of about 10%. In a few test crystals an s electron was worth about +3.6 mm/s of shift, and a p electron −0.4."]}, "run_times": {"this_property": ["r²SCAN single point with electric field gradients, 2 runs (7 atoms, spin-polarised): 44 s (12×12×12 k-mesh) and 1.7 min (15×15×15 k-mesh) on 16 vCPUs (Intel Xeon).", "r²SCAN single point (7 atoms, 1,024 k-points, spin-polarised): 33 s on 16 vCPUs (Intel Xeon).", "Together these used 48 vCPU-minutes."]}}